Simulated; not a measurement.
{"formula": "C8H8Cl2CoN4", "space_group": "I4_122", "property": "phonon spectrum", "method": {"name": "harmonic phonons by finite displacements in r²SCAN+rVV10", "program": "The DFT code for the forces and phonopy 4.13 for the interpolation, with our own scripts for the force constants and sums", "known_error": "In our tests of r²SCAN on magnetic insulators, mostly with a U, the highest optical frequency at Γ, without any longitudinal shift, was typically 1% from the measured one and at worst 35% (17 crystals), and the entropy, which lacks the spins' part, up to 22% too low (4)."}, "notes": ["The force constants are from frozen waves at 4 distinct wavevectors, on a superlattice that is at least 14 Å across.", "The LO–TO splitting is from Born charges and ε∞ found by perturbation theory with PBEsol+U, on the crystal as relaxed in PBEsol+U, with a U of 3.32 eV on Co, so the longitudinal modes and the highest frequency are less sure than the rest.", "The sums over the modes are given whether or not the crystal survives to each temperature, and leave out anharmonicity, thermal expansion and the spins' part.", "An instability between the calculated wavevectors could be missed, as could a weak one to a uniform strain.", "The Debye temperature is that of a Debye spectrum with the same mean frequency, and can lie far from the usual one, which rests on the sound waves.", "The dispersion's lines are in the reciprocal axes of the conventional cell, and run from Γ up to the wave that doubles the primitive cell. A point with * is interpolated, which is least sure for the lowest branches, and can make a real mode imaginary. At ζ = 0 the longitudinal modes have their shift for that direction. Only the lowest and the highest modes are listed, and … stands for the rest.", "Wavevectors q are in the reciprocal axes of the conventional cell.", "The remaining notes are on the crystal's structure and ground state.", "Without a U, the gap in r²SCAN+rVV10 of a compound with moments on an open d shell can be several times too narrow.", "r²SCAN+rVV10 can choose the wrong magnetic order, or give one to a crystal that really has none."], "caution": "Some of these results are doubtful; see the notes after them.", "structure": {"cell": {"a": 7.295, "c": 19.669}, "sites": [["Co", "4a", 0, 0, 0], ["C", "8f", 0.0616, 0.25, 0.125], ["C", "8f", 0.4284, 0.25, 0.125], ["C", "16g", 0.1646, 0.1704, 0.3242], ["N", "16g", 0.146, 0.1598, 0.075], ["H", "8f", 0.5764, 0.25, 0.125], ["H", "8f", 0.9134, 0.25, 0.125], ["H", "16g", 0.0971, 0.1044, 0.2818], ["Cl", "8e", 0.233, 0.767, 0]], "relaxed_in": "r²SCAN+rVV10", "starting_structure": "a measured one from the Crystallography Open Database"}, "values": {"has_imaginary_modes": null, "highest_frequency_cm-1": 3226, "optical_frequencies_at_gamma_cm-1": [51, 51, 63, 63, 95, 98, 102, 102, 102, 103, 132, 138, 138, 147, 148, 149, 157, 157, 165, 169, 170, 172, 172, 179, 183, 183, 199, 208, 214, 215, 217, 227, 227, 238, 238, 254, 259, 265, 265, 367, 367, 382, 387, 446, 446, 460, 461, 660, 660, 665, 668, 697, 697, 698, 701, 719, 719, 730, 733, 829, 829, 833, 833, 964, 965, 965, 965, 995, 995, 1003, 1004, 1016, 1016, 1023, 1024, 1038, 1038, 1039, 1045, 1087, 1087, 1087, 1092, 1092, 1092, 1092, 1096, 1156, 1156, 1164, 1168, 1211, 1211, 1224, 1227, 1281, 1281, 1284, 1287, 1367, 1367, 1371, 1371, 1421, 1421, 1430, 1432, 1483, 1484, 1484, 1486, 1593, 1593, 1593, 1596, 1616, 1616, 1620, 1626, 3201, 3201, 3203, 3203, 3209, 3209, 3210, 3210, 3210, 3211, 3214, 3214, 3224, 3224, 3225, 3226], "frequencies_at_zone_boundary_cm-1": {"q = (1/2, 1/2, 0)": [35, 43, 55, 65, 66, 70, 79, 85, 89, 91, 97, 113, 117, 124, 130, 132, 140, 148, 149, 158, 161, 167, 177, 177, 178, 178, 183, 184, 194, 196, 196, 197, 217, 217, 232, 235, 236, 239, 262, 264, 267, 268, 368, 370, 371, 373, 450, 452, 453, 455, 661, 663, 663, 665, 691, 693, 694, 695, 722, 722, 722, 723, 831, 832, 833, 833, 970, 972, 972, 973, 998, 999, 999, 999, 1017, 1017, 1018, 1018, 1037, 1040, 1040, 1043, 1087, 1088, 1088, 1088, 1089, 1089, 1090, 1091, 1160, 1161, 1164, 1166, 1221, 1221, 1231, 1233, 1281, 1283, 1284, 1286, 1370, 1370, 1371, 1372, 1427, 1427, 1430, 1430, 1480, 1481, 1481, 1482, 1591, 1592, 1593, 1594, 1620, 1620, 1621, 1621, 3201, 3201, 3202, 3202, 3209, 3210, 3210, 3210, 3213, 3213, 3213, 3213, 3224, 3224, 3224, 3224], "q = (0, 0, 1)": [36, 43, 45, 46, 49, 72, 84, 84, 98, 99, 99, 108, 108, 117, 120, 141, 146, 146, 148, 150, 161, 162, 162, 170, 170, 176, 187, 193, 193, 196, 207, 207, 218, 218, 222, 226, 242, 242, 258, 258, 261, 267, 364, 369, 384, 384, 443, 448, 460, 460, 658, 661, 667, 667, 695, 698, 700, 700, 716, 721, 733, 733, 828, 831, 833, 833, 964, 965, 965, 966, 993, 997, 1003, 1003, 1016, 1017, 1024, 1024, 1035, 1042, 1042, 1042, 1086, 1089, 1089, 1089, 1090, 1094, 1095, 1095, 1157, 1157, 1166, 1166, 1209, 1212, 1227, 1227, 1279, 1282, 1285, 1285, 1364, 1370, 1371, 1371, 1420, 1422, 1431, 1431, 1482, 1486, 1486, 1486, 1591, 1594, 1594, 1596, 1615, 1618, 1625, 1625, 3201, 3201, 3203, 3203, 3209, 3210, 3210, 3210, 3210, 3210, 3214, 3214, 3224, 3224, 3225, 3225], "q = (1/2, 0, 1/2)": [39, 46, 47, 50, 65, 71, 77, 78, 79, 91, 102, 105, 111, 124, 133, 141, 143, 145, 150, 155, 159, 165, 165, 173, 179, 179, 187, 191, 193, 196, 196, 208, 213, 217, 230, 233, 233, 248, 252, 261, 263, 271, 369, 372, 376, 376, 451, 452, 453, 454, 662, 662, 664, 665, 691, 695, 698, 698, 716, 726, 726, 727, 831, 831, 832, 833, 965, 965, 971, 973, 995, 998, 999, 1004, 1014, 1020, 1020, 1021, 1037, 1039, 1042, 1043, 1087, 1088, 1088, 1089, 1089, 1090, 1093, 1094, 1157, 1160, 1161, 1170, 1218, 1218, 1225, 1226, 1281, 1282, 1284, 1286, 1368, 1369, 1369, 1374, 1425, 1426, 1427, 1433, 1480, 1481, 1484, 1485, 1592, 1592, 1594, 1595, 1617, 1620, 1620, 1624, 3201, 3202, 3202, 3203, 3208, 3210, 3210, 3211, 3212, 3212, 3213, 3214, 3223, 3225, 3225, 3225]}, "dispersion_cm-1": {"(ζ, 0, 0)": {"ζ = 0": [0, 0, 0, 51, 51, 63, 63, 95, 98, 102, 102, 102, 103, 132, 138, 138, 147, 148, 149, "…", 3214, 3224, 3224, 3225, 3226], "ζ = 1/2*": [37, 45, 53, 59, 60, 65, 73, 79, 79, 91, 104, 107, 115, 118, 134, "…", 3214, 3223, 3225, 3225, 3225], "ζ = 1": [35, 43, 45, 46, 49, 72, 84, 84, 98, 99, 99, 108, 108, 117, 120, 141, 146, 146, 148, "…", 3211, 3211, 3214, 3214, 3224, 3224, 3225, 3225]}, "(ζ, ζ, 0)": {"ζ = 0": [0, 0, 0, 51, 51, 63, 63, 95, 98, 102, 102, 102, 103, 132, 138, 138, 147, 148, 149, "…", 3214, 3224, 3224, 3225, 3226], "ζ = 1/4*": [32, 40, 50, 53, 61, 63, 70, 81, 89, 98, 103, 105, 111, 120, 130, "…", 3213, 3214, 3224, 3224, 3225, 3225], "ζ = 1/2": [35, 43, 55, 65, 66, 70, 79, 85, 89, 91, 97, 113, 117, 124, 130, "…", 3213, 3213, 3224, 3224, 3224, 3224]}, "(0, 0, ζ)": {"ζ = 0": [0, 0, 0, 51, 51, 63, 63, 96, 98, 102, 102, 102, 103, 132, 138, 138, 147, 148, 157, 157, 161, 165, "…", 3214, 3214, 3224, 3224, 3225, 3226], "ζ = 1/2*": [22, 25, 47, 48, 51, 53, 79, 86, 96, 97, 101, 104, 116, 125, 128, "…", 3214, 3224, 3224, 3225, 3225], "ζ = 1": [35, 43, 45, 46, 49, 72, 84, 84, 98, 99, 99, 108, 108, 117, 120, 141, 146, 146, 148, "…", 3211, 3211, 3214, 3214, 3224, 3224, 3225, 3225]}}, "density_of_states": {"bin_width_cm-1": 200, "percent_of_modes": [22, 11, 3, 9, 8, 16, 9, 9, 3, 0, 0, 0, 0, 0, 0, 0, 12]}, "mean_frequency_cm-1": 1032, "mean_frequency_by_element_cm-1": {"Co": 187, "C": 861, "N": 728, "H": 1681, "Cl": 149}, "debye_temperature_of_the_mean_frequency_K": 1979, "widest_gap_cm-1": 1575, "branch_groups": [{"branches": 42, "range_cm-1": [0, 271], "kinetic_energy_percent": {"C": 34, "Cl": 29, "N": 17, "Co": 14}}, {"branches": 4, "range_cm-1": [364, 387], "kinetic_energy_percent": {"C": 54, "H": 31, "N": 14}}, {"branches": 4, "range_cm-1": [443, 461], "kinetic_energy_percent": {"N": 63, "C": 22, "H": 14}}, {"branches": 4, "range_cm-1": [658, 668], "kinetic_energy_percent": {"N": 50, "C": 44}}, {"branches": 4, "range_cm-1": [691, 701], "kinetic_energy_percent": {"C": 70, "N": 23}}, {"branches": 4, "range_cm-1": [716, 733], "kinetic_energy_percent": {"H": 51, "C": 27, "N": 22}}, {"branches": 4, "range_cm-1": [828, 834], "kinetic_energy_percent": {"H": 58, "C": 26, "N": 16}}, {"branches": 4, "range_cm-1": [964, 973], "kinetic_energy_percent": {"H": 68, "C": 29}}, {"branches": 4, "range_cm-1": [993, 1004], "kinetic_energy_percent": {"H": 70, "C": 27}}, {"branches": 4, "range_cm-1": [1014, 1024], "kinetic_energy_percent": {"H": 67, "C": 32}}, {"branches": 4, "range_cm-1": [1035, 1045], "kinetic_energy_percent": {"N": 63, "C": 32}}, {"branches": 8, "range_cm-1": [1086, 1096], "kinetic_energy_percent": {"C": 46, "H": 42, "N": 13}}, {"branches": 4, "range_cm-1": [1156, 1170], "kinetic_energy_percent": {"C": 53, "H": 43}}, {"branches": 4, "range_cm-1": [1209, 1233], "kinetic_energy_percent": {"H": 70, "C": 25}}, {"branches": 4, "range_cm-1": [1279, 1287], "kinetic_energy_percent": {"C": 59, "N": 37}}, {"branches": 4, "range_cm-1": [1364, 1374], "kinetic_energy_percent": {"H": 86}}, {"branches": 4, "range_cm-1": [1420, 1433], "kinetic_energy_percent": {"N": 47, "H": 36, "C": 18}}, {"branches": 4, "range_cm-1": [1480, 1486], "kinetic_energy_percent": {"H": 46, "C": 44}}, {"branches": 4, "range_cm-1": [1591, 1596], "kinetic_energy_percent": {"C": 67, "N": 19, "H": 15}}, {"branches": 4, "range_cm-1": [1615, 1626], "kinetic_energy_percent": {"C": 77, "N": 12, "H": 11}}, {"branches": 12, "range_cm-1": [3201, 3214], "kinetic_energy_percent": {"H": 92}}, {"branches": 4, "range_cm-1": [3223, 3226], "kinetic_energy_percent": {"H": 91}}], "zero_point_energy_meV_per_atom": 191.9, "vibrational_free_energy_meV_per_atom": {"50 K": 192, "100 K": 190, "200 K": 184, "298 K": 173, "600 K": 120, "1000 K": 10}, "vibrational_entropy_J_per_K_mol_atoms": {"50 K": 1.4, "100 K": 4.0, "200 K": 8.5, "298 K": 12.2, "600 K": 21.5, "1000 K": 30.8}, "isochoric_heat_capacity_J_per_K_mol_atoms": {"50 K": 2.4, "100 K": 5.2, "200 K": 8.1, "298 K": 10.5, "600 K": 16.3, "1000 K": 20.0}, "isochoric_specific_heat_at_298_K_J_per_g_K": 0.831, "mean_on_site_force_constant_N_per_m": {"Co": 144, "C": 834, "N": 633, "H": 235, "Cl": 54}, "rms_displacement_along_one_axis_at_298_K_Å": null, "rms_displacement_along_one_axis_at_0_K_Å": null, "rms_displacement_by_axis_at_298_K_Å": null}, "ground_state": {"method": "r²SCAN+rVV10", "program": "dft", "energy_above_hull_meV_per_atom": 223, "magnetic_order": "antiferromagnetic"}, "notes_on_the_results": {"notes": ["The optical frequencies at Γ are without the shift of the longitudinal modes, which takes none above the highest.", "The zone's boundary is listed only where a wave doubles the cell. The softest mode there has 56% of its kinetic energy on C, 18% on Cl and 17% on N. H moves furthest.", "A mode at Γ or on the zone's boundary is too soft, beside the calculation's noise, to be sure of its frequency or that it's real, so the displacements are unsettled and may be far off, and the sums at 50 to 200 K are less sure than the rest.", "The forces are those of its calculated antiferromagnetic order at 0 K."]}, "run_times": {"this_property": ["r²SCAN+rVV10 single point, 166 runs (spin-polarised): from 44 s (46 atoms, 72 k-points) to 2.9 min (92 atoms, 36 k-points) on 16 vCPUs (AMD EPYC), summing to 5.3 h.", "PBEsol+U single point, 3 runs (46 atoms, spin-polarised): from 10 s (32 k-points) to 31 s (75 k-points) on 16 vCPUs (AMD EPYC), summing to 58 s.", "PBEsol+U search for the lowest filling of the orbitals (46 atoms, 9 k-points, spin-polarised, light settings): 71 s on 4 vCPUs (AMD EPYC).", "PBEsol+U relaxation (46 atoms, 32 k-points, spin-polarised, 10 steps): 50 s on 16 vCPUs (AMD EPYC).", "PBEsol+U single point with band energies, 3 runs (46 atoms, 75 k-points, spin-polarised): from 27 s (bands at 25 k-points) to 62 s (bands at 58 k-points) on 16 vCPUs (AMD EPYC), summing to 2.4 min.", "PBEsol+U DFPT permittivity and Born charges with their ground state (46 atoms, 32 k-points, 32-point k-mesh for the field's response in a reduced basis, spin-polarised): 6.3 min on 16 vCPUs (AMD EPYC).", "phonopy, phonon spectrum and thermal properties from given force constants (46 atoms): 14 s on 4 vCPUs (AMD EPYC).", "phonopy, phonon density of states from given force constants (46 atoms): 6 s on 4 vCPUs (AMD EPYC).", "phonopy, phonon dispersion from given force constants (46 atoms): 2 s on 4 vCPUs (AMD EPYC).", "Together these used 88 vCPU-hours."]}}